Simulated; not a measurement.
{"material": "amorphous La₂O₃", "defect": "Ni in place of La", "method": "These results are calculated by density functional theory, in the hybrid HSE06 unless a key names another functional. The film is modelled by 6 periodic cells, with no surface, which were chosen from 9 for a low energy and a wide gap. First the learned potential PET-MAD-S 1.6 quenched them from the melt at about 400 K/ps, with springs to keep hot anions from pairing. r²SCAN then aged each by keeping whichever of over 100 local disturbances lowered it, and r²SCAN+rVV10 relaxed it to zero stress. Plain r²SCAN then relaxed its atoms once more. Each site is a random La atom of a cell. The film only relaxes about the defect, and isn't melted or annealed with it, so an impurity that was there during growth may be bonded otherwise. Our plane-wave PAW DFT code relaxed each charge at fixed volume and spin, first in r²SCAN (500 eV) from distorted starts and from the neighbouring charges' structures, and then in HSE06 (450 eV) from the best of those, at Γ. Spin–orbit coupling and zero-point motion are left out. Charged cells have Kumagai and Oba's correction, and vertical levels that of Gake et al., both in our own code, with the film's dielectric constants from perturbation theory in r²SCAN, at Γ in one to three of its cells.", "known_error": "In our tests, mostly on vacancies, H and main-group guests in oxides and nitrides, a site's thermodynamic level in HSE06 moved by 0.05 eV in VASP at the same structures (root mean square), by 0.2 in a cell four times as large, and by 0.2 with 60% more starts, which moved a mean of six sites by 0.1. Most hardly moved, and a few by 1 eV or more. Those starts moved HSE06's vertical levels by 0.4 eV, and formation energies in both HSE06 and r²SCAN by 0.2, apart from two sites in Si₃N₄. Where we compared them, HSE06's gaps of such cells lay from about 1.5 eV under measured ones (SiO₂ and AlN) to about 1 over (Nb₂O₅), so whether a level near an edge is in a real film's gap isn't settled.", "check_against_measurements": "In HSE06, eleven vertical levels in amorphous oxides were 0.9 eV from measured absorption, photoemission and detrapping energies (root mean square), which misses our bar of 0.6, though an absorption also has the attraction that these leave out. The error in a change was 1.2 eV, against 2.1 for predicting none. HSE06's thermodynamic levels in two silicate glasses failed against redox potentials in melts: under 80% of pairs were in order, and changes were worse than predicting none. A melt compensates each charge and these cells don't, and the errors follow the defect's charge, by about 1 eV for each unit.", "definitions": "A level is the Fermi level at which two relaxed charges are equal in energy, whatever barrier lies between them. A vertical level keeps the atoms of its first charge, and has no attraction between electron and hole. Each method's edges are its own highest filled and lowest empty levels of the same cell with nothing added. They can be tail states, and they and the film's own traps can lie on the miscoordinated atoms that a fast quench leaves. U is the level at which a charge gains an electron less that at which it loses one. It is given only at sites where every carrier is on or beside the defect, and the spin on the Ni changes in both steps with no bond between anions made or broken, so its mean needn't be the difference of the mean levels. A carrier counts as spread if under about half of it lies in a sphere of 15 atoms' volume. So small a cell can't hold a shallow, hydrogen-like state. A state with no unpaired electron is spin-restricted. Each method has its own state of each charge, which is the lowest that it found, except that one with a spread carrier has to be 0.7 eV lower to count, and one with a carrier trapped elsewhere 0.5 eV. Charges that weren't tried can be lower, as the film itself can trap further carriers. A bond is any contact within 0.45 Å of the covalent radii's sum that no third atom bridges at over 80°. Formation energies have the Fermi level at the method's own valence edge, and exchange atoms with fcc Ni and double hcp La. They leave out what the glass itself gained, where undoing the defect shows a gain. If the Ni held all the change, its formal valence would be the charge plus 3. An atom's spin or share is that in its Voronoi cell.", "charges_tried": ["+1", "0", "−1", "−2"], "site": "3 of 6", "place_angstrom": [5.06, 8.24, 4.88], "bonds_of_the_La_that_was_there_in_r2scan": "O at 2.33, O at 2.42, O at 2.42, O at 2.43, O at 2.45, O at 2.56 Å", "the_host_cells_atoms_by_number_of_bonds_in_r2scan": {"La": {"5": 4, "6": 26, "7": 11, "8": 1}, "O": {"3": 3, "4": 49, "5": 10, "6": 1}}, "structure_before_relaxing_made_from_the_r2scan_host": {"lattice_angstrom": [[12.016, 0.162, -0.108], [0.164, 12.496, -0.089], [-0.107, -0.09, 12.37]], "positions_angstrom": {"La1": [8.09, 1.04, 2.44], "La2": [10.42, 8.41, 5.29], "La3": [-0.1, 2.39, 2.33], "La4": [3.98, 11.62, 10.92], "La5": [6.99, 3.82, 8.95], "La6": [6.84, 1.63, 11.67], "La7": [10.46, 0.33, 5.22], "La8": [6.87, 6.96, 11.58], "La9": [8.24, 8.17, 2.29], "La10": [6.95, 2.65, 5.37], "La11": [9.88, 7.03, 9.17], "La12": [1.73, 8.96, 7.64], "La13": [0.61, 5.46, 6.5], "La14": [4.09, 5.59, 7.23], "La15": [5.44, 10.59, 2.0], "La16": [4.31, 4.54, 11.42], "La17": [10.5, 10.83, 1.85], "La18": [2.74, 5.06, 3.24], "La19": [1.53, 2.1, 5.25], "La20": [10.28, 0.56, 11.14], "La21": [1.36, 2.12, 11.33], "La22": [0.82, 9.83, 11.17], "La23": [10.09, 4.97, 3.71], "La24": [1.81, 8.53, 3.94], "La25": [10.39, 3.1, 8.25], "La26": [7.29, 0.26, 8.06], "La27": [10.23, 10.38, 8.37], "La28": [7.69, 10.49, 11.68], "La29": [0.91, -0.04, 8.38], "La30": [6.61, 9.13, 8.41], "La31": [4.17, 1.62, 1.96], "La32": [3.94, 2.12, 8.11], "La33": [3.46, 7.8, 0.71], "La34": [1.84, 11.6, 1.88], "La35": [6.62, 4.45, 1.97], "La36": [7.77, 6.21, 6.21], "La37": [7.89, 10.69, 4.97], "La38": [4.38, 11.75, 5.57], "La39": [9.56, 4.2, 12.11], "La40": [11.58, 7.22, 1.03], "La41": [1.01, 6.06, 10.17], "O42": [9.82, 9.05, 0.65], "O43": [1.26, 7.61, 11.94], "O44": [11.86, 8.51, 9.18], "O45": [8.92, 2.59, 10.29], "O46": [5.72, 7.41, 7.06], "O47": [6.34, 10.86, 6.94], "O48": [0.58, 9.56, 2.28], "O49": [10.22, 6.06, 5.81], "O50": [6.15, 2.35, 3.12], "O51": [3.91, 8.79, 2.81], "O52": [0.32, 0.38, 3.64], "O53": [2.62, 3.73, 6.58], "O54": [11.26, 2.4, 12.38], "O55": [11.62, 11.53, 9.78], "O56": [3.37, 6.47, 4.98], "O57": [8.02, 0.51, 4.67], "O58": [4.53, 4.22, 9.1], "O59": [2.13, 6.62, 8.14], "O60": [2.72, 0.95, 9.76], "O61": [5.93, 1.59, 9.54], "O62": [8.09, 8.43, 10.17], "O63": [5.25, 2.86, 0.33], "O64": [6.81, 4.64, 11.18], "O65": [5.87, 10.48, 10.16], "O66": [5.72, 10.38, 4.26], "O67": [11.59, 5.16, 8.44], "O68": [8.32, 2.35, 7.31], "O69": [7.88, 10.73, 2.4], "O70": [11.08, 4.86, 1.6], "O71": [0.34, 4.13, 4.52], "O72": [11.8, 1.82, 9.55], "O73": [8.12, 6.11, 1.14], "O74": [1.67, 6.81, 2.33], "O75": [3.26, 9.58, 5.79], "O76": [7.74, 4.77, 4.2], "O77": [6.17, 4.46, 6.73], "O78": [0.59, 7.74, 5.82], "O79": [8.89, 12.37, 12.69], "O80": [10.71, 6.13, 11.22], "O81": [5.46, 1.21, 6.56], "O82": [3.86, 12.18, 3.16], "O83": [8.54, 5.4, 8.36], "O84": [1.99, 4.29, 11.29], "O85": [2.57, 0.61, 6.73], "O86": [9.27, 11.73, 6.82], "O87": [14.35, 10.63, 9.37], "O88": [2.57, 0.74, 0.43], "O89": [5.75, -0.14, 0.42], "O90": [3.02, 10.16, 12.54], "O91": [4.43, 5.47, 1.65], "O92": [7.6, 8.12, 4.58], "O93": [12.02, 11.83, 0.25], "O94": [8.65, 11.66, 9.81], "O95": [4.6, 6.82, 11.29], "O96": [10.21, 10.54, 4.2], "O97": [9.96, 2.22, 3.42], "O98": [6.44, 8.77, 0.72], "O99": [10.35, 7.37, 3.17], "O100": [0.09, 10.6, 7.09], "O101": [2.34, 2.74, 2.95], "O102": [8.15, 2.97, 0.99], "O103": [11.69, 1.76, 6.62], "O104": [8.92, 8.48, 7.31], "Ni105": [5.06, 8.24, 4.88]}}, "gap_in_hse06_ev": 4.67, "gap_in_r2scan_ev": 3.67, "levels": [{"charges": "+1/0", "above_valence_edge_in_hse06_ev": 0.58, "below_conduction_edge_in_hse06_ev": 4.09, "above_valence_edge_in_r2scan_ev": 0.36, "notes_on_hse06": ["Here the spin changes on the atoms beside the Ni, and hardly on the Ni itself."]}, {"charges": "0/−1", "above_valence_edge_in_hse06_ev": 1.38, "below_conduction_edge_in_hse06_ev": 3.29, "above_valence_edge_in_r2scan_ev": 1.13}, {"charges": "−1/−2", "above_valence_edge_in_hse06_ev": 3.19, "below_conduction_edge_in_hse06_ev": 1.48, "above_valence_edge_in_r2scan_ev": 2.35}], "vertical_levels": [{"from_charge": "+1", "to_charge": "0", "above_valence_edge_in_hse06_ev": 2.14, "below_conduction_edge_in_hse06_ev": 2.53}, {"from_charge": "0", "to_charge": "−1", "above_valence_edge_in_hse06_ev": 2.69, "below_conduction_edge_in_hse06_ev": 1.97}, {"from_charge": "−1", "to_charge": "0", "above_valence_edge_in_hse06_ev": 0.14, "below_conduction_edge_in_hse06_ev": 4.53}, {"from_charge": "−1", "to_charge": "−2", "above_valence_edge_in_hse06_ev": 4.88, "below_conduction_edge_in_hse06_ev": -0.22, "notes_on_hse06": ["Here it lies within the conduction band."]}, {"from_charge": "−2", "to_charge": "−1", "above_valence_edge_in_hse06_ev": 1.84, "below_conduction_edge_in_hse06_ev": 2.82}], "u_by_charge_in_hse06_ev": {"−1": 1.81}, "states_in_hse06": [{"charge": "+1", "unpaired_electrons": 4, "carriers": "on or beside the defect", "lowest_of_the_charges_tried_at_fermi_levels": "below 0.58 eV", "formation_energy_in_r2scan_ev": 6.34, "correction_included_in_hse06_ev": -0.07, "bonds_of_the_added_Ni": "O at 1.85, O at 1.86, O at 1.87, O at 1.87 Å", "atoms_with_most_spin": [{"atom": "Ni105", "spin": 2.06}, {"atom": "O66", "spin": 0.64, "from_the_added_atom_angstrom": 1.8, "bonds": "Ni at 1.85, La at 2.54, La at 2.73, La at 2.75 Å"}, {"atom": "O51", "spin": 0.54, "from_the_added_atom_angstrom": 3.0, "bonds": "La at 2.41, La at 2.42, La at 2.50, La at 2.89 Å"}, {"atom": "O75", "spin": 0.24, "from_the_added_atom_angstrom": 1.9, "bonds": "Ni at 1.87, La at 2.51, La at 2.52, La at 2.59 Å"}], "other_minima": [{"uncorrected_energy_over_this_in_hse06_ev": -0.31, "unpaired_electrons": 4, "carriers": "some trapped elsewhere in the film"}, {"uncorrected_energy_over_this_in_hse06_ev": -0.19, "unpaired_electrons": 4, "carriers": "some trapped elsewhere in the film"}, {"uncorrected_energy_over_this_in_hse06_ev": 0.22, "unpaired_electrons": 0}, {"uncorrected_energy_over_this_in_hse06_ev": 0.29, "unpaired_electrons": 2}], "unpaired_electrons_tried_in_either_method": [0, 2, 4], "starts": {"HSE06": 7, "r²SCAN": 22}, "largest_force_ev_per_angstrom": 0.027, "relaxed_positions_of_atoms_that_moved_over_0.15_angstrom": {"La1": [8.01, 0.9, 2.41], "La3": [0.05, 2.23, 2.28], "La4": [4.08, 11.4, 10.71], "La5": [6.99, 3.96, 8.9], "La7": [10.5, 0.18, 5.18], "La12": [1.59, 8.84, 7.72], "La13": [0.43, 5.38, 6.6], "La18": [3.03, 5.22, 3.32], "La25": [10.44, 2.88, 8.26], "La30": [6.72, 9.06, 8.26], "La31": [4.08, 1.79, 2.11], "La34": [1.96, 11.54, 2.0], "La36": [7.59, 6.35, 6.03], "La41": [0.86, 6.01, 10.22], "O46": [5.51, 7.65, 6.77], "O47": [6.3, 10.91, 6.8], "O48": [0.6, 9.69, 2.47], "O49": [10.04, 6.13, 5.91], "O51": [3.62, 9.29, 2.7], "O52": [0.76, 0.41, 3.8], "O53": [2.58, 3.94, 6.53], "O56": [3.62, 6.87, 4.9], "O59": [2.01, 6.52, 8.2], "O60": [2.81, 0.85, 9.83], "O62": [8.18, 8.55, 10.18], "O63": [5.12, 2.77, 0.28], "O65": [5.9, 10.37, 9.91], "O66": [5.41, 9.58, 4.21], "O67": [11.35, 5.08, 8.49], "O68": [8.27, 2.5, 7.34], "O69": [7.68, 10.87, 2.56], "O71": [-0.05, 3.85, 4.79], "O77": [6.08, 4.54, 6.63], "O78": [0.58, 7.59, 5.84], "O82": [4.2, 12.24, 3.18], "O83": [7.74, 6.13, 8.52], "O88": [2.04, 1.2, 1.03], "O89": [5.76, -0.32, 0.14], "O92": [8.07, 8.22, 4.58], "O94": [8.64, 11.81, 9.73], "O97": [10.19, 1.16, 2.93], "O101": [2.48, 3.01, 3.27], "O103": [11.7, 1.54, 6.71], "Ni105": [4.56, 8.42, 5.37]}}, {"charge": "0", "unpaired_electrons": 3, "carriers": "on or beside the defect", "lowest_of_the_charges_tried_at_fermi_levels": "above 0.58 eV and below 1.38 eV", "formation_energy_in_r2scan_ev": 6.7, "bonds_of_the_added_Ni": "O at 1.83, O at 1.87, O at 1.87, O at 1.89 Å", "atoms_with_most_spin": [{"atom": "Ni105", "spin": 2.06}, {"atom": "O66", "spin": 0.23, "from_the_added_atom_angstrom": 1.8, "bonds": "Ni at 1.83, La at 2.47, La at 2.47, La at 2.55 Å"}, {"atom": "O56", "spin": 0.23, "from_the_added_atom_angstrom": 1.9, "bonds": "Ni at 1.87, La at 2.40, La at 2.60, La at 2.71 Å"}, {"atom": "O75", "spin": 0.23, "from_the_added_atom_angstrom": 1.9, "bonds": "Ni at 1.89, La at 2.50, La at 2.50, La at 2.59 Å"}], "other_minima": [{"uncorrected_energy_over_this_in_hse06_ev": 0.13, "unpaired_electrons": 1}, {"uncorrected_energy_over_this_in_hse06_ev": 0.23, "unpaired_electrons": 1}, {"uncorrected_energy_over_this_in_hse06_ev": 0.45, "unpaired_electrons": 1}], "unpaired_electrons_tried_in_either_method": [1, 3], "starts": {"HSE06": 7, "r²SCAN": 19}, "largest_force_ev_per_angstrom": 0.006, "relaxed_positions_of_atoms_that_moved_over_0.15_angstrom": {"La1": [7.96, 0.88, 2.44], "La3": [0.05, 2.21, 2.28], "La4": [4.05, 11.4, 10.74], "La5": [7.0, 3.98, 8.9], "La7": [10.55, 0.21, 5.16], "La12": [1.63, 8.86, 7.68], "La13": [0.44, 5.4, 6.53], "La18": [3.03, 5.22, 3.41], "La25": [10.47, 2.91, 8.25], "La26": [7.38, 0.37, 7.98], "La30": [6.75, 9.11, 8.33], "La31": [4.06, 1.75, 2.1], "La32": [4.03, 2.06, 8.24], "La34": [1.95, 11.46, 1.93], "La36": [7.65, 6.38, 6.05], "O46": [5.57, 7.7, 6.83], "O48": [0.52, 9.76, 2.61], "O49": [10.08, 6.14, 5.87], "O51": [3.46, 9.33, 2.45], "O52": [0.76, 0.49, 3.83], "O53": [2.6, 4.23, 6.13], "O56": [3.82, 7.0, 4.81], "O60": [2.81, 0.86, 9.86], "O63": [5.11, 2.77, 0.28], "O65": [5.86, 10.26, 10.06], "O66": [5.59, 9.82, 4.43], "O67": [11.4, 5.08, 8.46], "O68": [8.3, 2.57, 7.33], "O69": [7.74, 10.84, 2.58], "O71": [-0.11, 3.79, 4.74], "O75": [3.26, 9.61, 5.94], "O77": [6.11, 4.58, 6.63], "O78": [0.65, 7.59, 5.79], "O82": [4.17, 12.24, 3.23], "O83": [7.82, 6.08, 8.51], "O88": [2.02, 1.17, 1.01], "O89": [5.71, -0.32, 0.24], "O90": [2.84, 10.26, 12.31], "O92": [8.12, 8.21, 4.58], "O97": [10.17, 1.09, 2.9], "O101": [2.46, 3.01, 3.21], "O103": [11.75, 1.59, 6.71], "O104": [8.96, 8.64, 7.31], "Ni105": [4.71, 8.53, 5.4]}}, {"charge": "−1", "unpaired_electrons": 2, "carriers": "on or beside the defect", "lowest_of_the_charges_tried_at_fermi_levels": "above 1.38 eV and below 3.19 eV", "formation_energy_in_r2scan_ev": 7.83, "correction_included_in_hse06_ev": 0.19, "bonds_of_the_added_Ni": "O at 1.97, O at 1.97, O at 2.01, O at 2.06 Å", "atoms_with_most_spin": [{"atom": "Ni105", "spin": 1.74}], "other_minima": [{"uncorrected_energy_over_this_in_hse06_ev": 0.09, "unpaired_electrons": 2}, {"uncorrected_energy_over_this_in_hse06_ev": 0.6, "unpaired_electrons": 0}], "unpaired_electrons_tried_in_either_method": [0, 2], "starts": {"HSE06": 6, "r²SCAN": 24}, "largest_force_ev_per_angstrom": 0.02, "relaxed_positions_of_atoms_that_moved_over_0.15_angstrom": {"La1": [7.98, 0.86, 2.43], "La3": [0.06, 2.19, 2.28], "La4": [4.04, 11.44, 10.74], "La7": [10.52, 0.19, 5.18], "La13": [0.49, 5.39, 6.57], "La18": [3.06, 5.22, 3.29], "La25": [10.45, 2.92, 8.25], "La31": [4.07, 1.71, 2.09], "La34": [1.95, 11.44, 1.96], "La36": [7.63, 6.34, 6.06], "O42": [9.9, 9.01, 0.79], "O46": [5.61, 7.61, 6.84], "O48": [0.55, 9.68, 2.57], "O49": [10.1, 6.11, 5.89], "O51": [3.52, 9.25, 2.48], "O52": [0.71, 0.42, 3.79], "O53": [2.59, 3.9, 6.57], "O56": [3.63, 6.77, 4.92], "O63": [5.1, 2.78, 0.28], "O65": [5.83, 10.29, 10.05], "O66": [5.63, 9.97, 4.42], "O67": [11.4, 5.1, 8.47], "O68": [8.29, 2.54, 7.32], "O69": [7.79, 10.79, 2.54], "O71": [0.0, 3.86, 4.76], "O77": [6.09, 4.54, 6.62], "O82": [4.1, 12.21, 3.2], "O83": [7.88, 6.03, 8.5], "O88": [2.03, 1.17, 1.0], "O89": [5.72, -0.3, 0.23], "O90": [2.86, 10.25, 12.32], "O92": [8.09, 8.17, 4.56], "O97": [10.15, 1.22, 2.96], "O99": [10.46, 7.28, 3.15], "O101": [2.51, 2.98, 3.26], "O103": [11.7, 1.59, 6.7], "O104": [8.93, 8.64, 7.31], "Ni105": [4.72, 8.47, 5.31]}}, {"charge": "−2", "unpaired_electrons": 1, "carriers": "on or beside the defect", "lowest_of_the_charges_tried_at_fermi_levels": "above 3.19 eV", "formation_energy_in_r2scan_ev": 10.18, "correction_included_in_hse06_ev": 0.55, "bonds_of_the_added_Ni": "O at 1.88, O at 2.00, O at 2.02 Å", "atoms_with_most_spin": [{"atom": "Ni105", "spin": 0.95}], "other_minima": [{"uncorrected_energy_over_this_in_hse06_ev": 0.47, "unpaired_electrons": 1}], "unpaired_electrons_tried_in_either_method": [1, 3], "starts": {"HSE06": 2, "r²SCAN": 19}, "largest_force_ev_per_angstrom": 0.004, "relaxed_positions_of_atoms_that_moved_over_0.15_angstrom": {"La5": [6.99, 4.0, 8.84], "La14": [4.07, 5.68, 7.05], "La15": [5.53, 10.5, 2.2], "La18": [2.72, 4.98, 3.06], "La24": [2.19, 8.37, 4.08], "La26": [7.33, 0.43, 8.04], "La34": [1.99, 11.32, 1.94], "La36": [7.65, 6.43, 6.05], "O42": [9.96, 9.0, 0.77], "O46": [5.64, 7.54, 6.97], "O47": [6.42, 11.02, 7.08], "O48": [0.62, 9.57, 2.67], "O51": [3.61, 9.21, 2.45], "O56": [2.88, 6.15, 4.98], "O58": [4.58, 4.33, 8.98], "O61": [5.97, 1.78, 9.49], "O62": [8.18, 8.6, 10.2], "O66": [5.67, 10.13, 4.44], "O68": [8.35, 2.58, 7.27], "O71": [0.25, 4.01, 4.56], "O74": [1.77, 6.81, 2.2], "O75": [3.14, 9.72, 5.89], "O77": [6.13, 4.57, 6.57], "O79": [9.03, 12.28, 12.82], "O82": [4.01, 12.19, 3.22], "O83": [7.99, 6.01, 8.45], "O86": [9.31, 11.93, 6.89], "O88": [2.66, 0.61, 0.41], "O89": [5.88, -0.12, 0.51], "O90": [2.84, 10.09, 12.31], "O92": [8.11, 8.21, 4.55], "O93": [12.12, 11.66, 0.34], "O94": [8.59, 11.87, 9.89], "O96": [10.18, 10.67, 4.29], "O104": [8.92, 8.71, 7.28], "Ni105": [4.93, 8.83, 5.8]}}]}